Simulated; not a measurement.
{"formula": "Cu4TiS4", "space_group": "I-42m", "property": "Seebeck coefficient against doping and temperature", "of": {"carriers": "holes"}, "method": {"name": "Boltzmann equation at a constant relaxation time, on r²SCAN's bands with spin–orbit coupling", "program": "The DFT code and BoltzTraP2 26.3.1"}, "notes": ["BoltzTraP2 interpolated the bands from 155 k-points that symmetry leaves distinct, and misses further points near the edges by about 1 meV.", "Each mass is that of one parabolic band with as many holes and the same conductivity or Seebeck coefficient.", "The values without an axis are for grains of all orientations side by side.", "While one sign of carrier conducts, the coefficient depends on how the relaxation time changes with energy, and not on its length. The second set of values has scattering in proportion to the density of states, which in doped crystals missed measurements by more, nearly always falling short, and sometimes had the wrong sign.", "Doping only moves the Fermi level in the static crystal's bands, which is crude at 10²¹ per cm³. Phonon drag and polarons are left out, and whether the crystal can be so doped or so heated isn't calculated.", "The remaining notes are on the crystal's structure and ground state.", "r²SCAN puts Cu's and Ag's filled d levels too high, so such a compound's gap is typically 0.6 to 1.1 eV too narrow, and can close."], "caution": "Some of these results are doubtful; see the notes after them.", "structure": {"cell": {"a": 5.414, "c": 10.552}, "sites": [["Cu", "4c", 0, 0.5, 0], ["Cu", "4e", 0, 0, 0.2585], ["Ti", "2a", 0, 0, 0], ["S", "8i", 0.2442, 0.2442, 0.1253]], "relaxed_in": "r²SCAN", "starting_structure": "a calculated one from the Materials Project"}, "values": {"net_doping_per_cm3": [1e+18, 1e+19, 1e+20, 1e+21], "seebeck_coefficient_microvolt_per_K": {"300 K": [690, 492, 298, 134], "600 K": [793, 595, 397, 208], "900 K": [833, 643, 445, 251]}, "seebeck_coefficient_with_scattering_by_density_of_states_microvolt_per_K": {"300 K": [616, 418, 226, 66], "600 K": [722, 524, 327, 144], "900 K": [769, 591, 394, 205]}, "seebeck_coefficient_by_axis_microvolt_per_K": {"a": {"300 K": [686, 488, 293, 126], "600 K": [786, 588, 390, 202], "900 K": [831, 639, 441, 247]}, "c": {"300 K": [707, 509, 316, 161], "600 K": [814, 616, 419, 227], "900 K": [837, 655, 457, 260]}}, "conductivity_over_relaxation_time_1e18_per_ohm_m_s": {"300 K": [0.014, 0.14, 1.3, 11], "600 K": [0.0096, 0.096, 0.95, 8.6], "900 K": [0.0074, 0.074, 0.73, 6.9]}, "conductivity_over_relaxation_time_by_axis_1e18_per_ohm_m_s": {"a": {"300 K": [0.016, 0.16, 1.6, 13], "600 K": [0.011, 0.11, 1.1, 9.6], "900 K": [0.0082, 0.082, 0.81, 7.6]}, "c": {"300 K": [0.0082, 0.082, 0.81, 7.6], "600 K": [0.0069, 0.069, 0.69, 6.6], "900 K": [0.0058, 0.058, 0.57, 5.5]}}, "undoped_seebeck_coefficient_microvolt_per_K": {"900 K": -207}, "undoped_seebeck_coefficient_with_scattering_by_density_of_states_microvolt_per_K": {"900 K": -542}, "undoped_seebeck_coefficient_by_axis_microvolt_per_K": {"a": {"900 K": -40}, "c": {"900 K": -470}}, "undoped_conductivity_over_relaxation_time_1e18_per_ohm_m_s": {"900 K": 0.00099}, "undoped_conductivity_over_relaxation_time_by_axis_1e18_per_ohm_m_s": {"a": {"900 K": 0.00091}, "c": {"900 K": 0.0012}}, "undoped_carriers_of_each_sign_per_cm3": {"900 K": 5.2e+16}, "fermi_level_below_the_valence_band_top_eV": {"300 K": [-0.14, -0.08, -0.02, 0.06], "600 K": [-0.36, -0.24, -0.12, 0.01], "900 K": [-0.59, -0.41, -0.23, -0.05]}, "conductivity_mass_in_electron_masses": {"300 K": [2.1, 2.1, 2.1, 2.5], "600 K": [2.9, 2.9, 3.0, 3.3], "900 K": [3.8, 3.8, 3.8, 4.1]}, "seebeck_mass_in_electron_masses": {"300 K": [4.6, 4.6, 4.6, 5.2], "600 K": [5.1, 5.1, 5.1, 5.2], "900 K": [4.9, 4.9, 4.9, 4.9]}, "highest_power_factor_over_relaxation_time_1e10_W_per_m_K2_s": {"300 K": 20, "600 K": 38, "900 K": 43}, "doping_at_that_power_factor_per_cm3": {"300 K": 1e+21, "600 K": 1e+21, "900 K": 1e+21}, "seebeck_coefficient_at_that_power_factor_microvolt_per_K": {"300 K": 134, "600 K": 208, "900 K": 251}, "gap_of_these_bands_eV": 1.58}, "ground_state": {"method": "r²SCAN", "program": "dft", "energy_above_hull_meV_per_atom": 0, "magnetic_order": "none"}, "notes_on_the_results": {"notes": ["The bands have a gap of 1.58 eV, against a gap of 1.60 eV without spin–orbit coupling.", "Within 0.3 eV of their top, the valence bands have maxima at a point near k = (0.44, 0.43, 0.01) (4 valleys), at the zone-boundary point k = (0.5, 0.5, 0) (2 valleys, with one spin, 0.06 eV lower), at Γ (one valley, 0.10 eV lower), at Γ (one valley, 0.16 eV lower) and further off at other points. Here k is in the reciprocal axes of the conventional cell. Valleys with a barrier of under 15 meV between them count as one. Where the coupling parts the spins, a valley that is named for a point may lie beside it.", "At 900 K and light doping, the undoped crystal's own electrons and holes shrink the second set's values, which then hang on the gap.", "The undoped values hang on the gap, and the coefficient above all on the assumption that electrons and holes have the same relaxation time. At 900 K they hold only for a perfect crystal, since a real one's defects can outnumber so few carriers. At 900 K the coefficient can be tens of μV/K off, since the sums count no state over 18 kT from the Fermi level. At 300 and 600 K the gap is too wide for the sums to give them.", "The highest power factor is sought among the dopings of 10¹⁷ to 10²¹ per cm³ that give the coefficient the carriers' own sign, and leave the Fermi level within 0.5 eV of the gap. At 300, 600 and 900 K it is still rising at one of those limits."], "on_the_method": {"known_error": "In our only tests with gaps over 1 eV in r²SCAN, on three oxides and TiCoSb, whose gaps reach 2.2 eV, it fell short of all 14 measured coefficients, typically by a third."}}, "run_times": {"this_property": ["r²SCAN+SOC single point with band energies, 3 runs (9 atoms, 75 k-points): from 12 s (bands at 27 k-points) to 44 s (bands at 138 k-points) on 16 vCPUs (AMD EPYC), summing to 70 s.", "BoltzTraP2, band interpolation and Boltzmann transport (9 atoms, 24 bands, 155 irreducible k-points): 8 s on 4 vCPUs (AMD EPYC).", "BoltzTraP2, band interpolation and search for valleys (9 atoms, 24 bands, 155 irreducible k-points): 3 s on 4 vCPUs (AMD EPYC).", "Together these used 19 vCPU-minutes."]}}